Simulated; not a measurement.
{"formula": "Rb3CeBi2S6", "space_group": "C2/m", "property": "electric field gradients and quadrupole couplings", "method": {"name": "r²SCAN+rVV10", "program": "dft", "known_error": "These runs use the DFT code's usual PAW data, as the ground state did."}, "notes": ["Spin–orbit coupling is left out, which can move the gradients at and beside Ce and Bi. In our tests it moved some heavy elements' by next to nothing, and Bi's in Bi₂Se₃ by over half.", "The gradients are those of the magnetic state, whose order, uneven filling of the orbitals or slight distortion can give a site a gradient or an asymmetry that the structure's symmetry forbids. Where it makes a site's atoms differ, the largest is given. An NQR line leaves out the hyperfine field of that order, which would split it.", "The remaining notes are on the crystal's structure and ground state.", "r²SCAN leaves the 4f electron of trivalent Ce at the Fermi level, which can make an insulator a metal. A partly filled 4f shell has several states in r²SCAN, and a calculation can end in one that is up to 0.1 eV per atom above the lowest.", "The ground state's two gaps alone don't show whether spin–orbit coupling has inverted the bands.", "With spin–orbit coupling a gap in r²SCAN+rVV10 is usually too narrow, unless the bands are inverted, so it needn't be nearer the real one than the gap without.", "r²SCAN+rVV10 can choose the wrong magnetic order, or give one to a crystal that really has none."], "caution": "The crystal's structure or ground state is in some doubt; see the notes after the results.", "values": {"sites": {"Rb1": {"Vzz_1e21_V_per_m2": -5.55, "asymmetry": 0.06, "isotope": "87Rb", "quadrupole_coupling_size_MHz": 17.9, "highest_NQR_line_MHz": 8.96}, "Rb2": {"Vzz_1e21_V_per_m2": -5.49, "asymmetry": 0.04, "isotope": "87Rb", "quadrupole_coupling_size_MHz": 17.7, "highest_NQR_line_MHz": 8.86}, "Ce": {"Vzz_1e21_V_per_m2": null}, "Bi": {"Vzz_1e21_V_per_m2": -0.98, "asymmetry": 0.01, "Vzz_axis": "at 57° to its shortest bond (to S)", "isotope": "209Bi", "quadrupole_coupling_size_MHz": 10.0, "highest_NQR_line_MHz": 1.67}, "S1": {"Vzz_1e21_V_per_m2": -6.34, "asymmetry": 0.19, "isotope": "33S", "quadrupole_coupling_size_MHz": 10.6, "highest_NQR_line_MHz": 5.36}, "S2": {"Vzz_1e21_V_per_m2": -6.33, "asymmetry": 0.2, "isotope": "33S", "quadrupole_coupling_size_MHz": 10.6, "highest_NQR_line_MHz": 5.35}}}, "structure": {"cell": {"a": 7.23, "b": 12.523, "c": 7.999, "beta": 107.53}, "sites": [["Rb", "2a", 0, 0, 0], ["Rb", "4g", 0, 0.3327, 0], ["Ce", "2d", 0, 0.5, 0.5], ["Bi", "4h", 0, 0.1666, 0.5], ["S", "4i", 0.2315, 0, 0.7016], ["S", "8j", 0.235, 0.3322, 0.7015]], "relaxed_in": "r²SCAN+rVV10", "starting_structure": "a calculated one from the Alexandria database"}, "ground_state": {"method": "r²SCAN+rVV10", "program": "dft", "energy_above_hull_meV_per_atom": 0, "magnetic_order": "ferromagnetic", "kind_of_order_is_decided_in_this_method": false}, "notes_on_the_results": {"notes": ["The gradients are for atoms at rest. Vzz is the tensor's principal value of largest size. A coupling is the size of eQVzz/h, for the isotope's tabulated quadrupole moment Q (Stone, IAEA, INDC(NDS)-0833, 2021, and for Bi arXiv:2503.19488). A site's number counts its element's sites in the structure's order.", "In 10²¹ V/m², Vzz comes out as +5.1 (asymmetry 0.00) at Ce. That isn't given as a value, since the f shell may be partly filled, and this calculation can't be relied on for which of its orbitals are filled.", "By Löwdin's projections in the DFT code, Bi's p orbital along the axis of Vzz holds 0.72 electrons, and the two across it 0.70 each on average. These counts move charge from anions to cations, so they compare only between sites with like neighbours, and to about 0.03 electron. In our tests an imbalance of under 0.2 electron followed the gradient poorly.", "The remaining notes are on the crystal's structure and ground state.", "The magnetic order is undecided, since the lowest states are too close to rank with confidence.", "Beside the open 4f shell of trivalent Ce, the gap in r²SCAN+rVV10 usually opens at the 4f levels, and one of this size was typically a third of HSE06's in our tests."]}, "run_times": {"this_property": ["r²SCAN+rVV10 single point with electric field gradients (12 atoms, 160 k-points, spin-polarised): 3.9 min on 4 vCPUs (Intel Xeon).", "r²SCAN+rVV10 single point (12 atoms, 160 k-points, spin-polarised): 33 s on 16 vCPUs (AMD EPYC).", "Together these used 25 vCPU-minutes."]}}